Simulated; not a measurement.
{"formula": "Cu3GaAl2Se6", "space_group": "C2", "property": "point defect", "of": {"defect": "Mg on Al's site", "site": ["Al", "2b", 0, 0.7507, 0.5]}, "method": {"name": "HSE06 supercell at one k-point, with the atoms held where r²SCAN left them after a search in PBEsol, and corrected for its size", "program": "VASP 6.6.1, with our DFT code for the band gap and the permittivities, and pydefect 0.10.1 for the correction", "known_error": "Only two deep acceptors' levels were checked, which were 0.06 and 0.13 eV deeper than measured."}, "notes": ["Only the nearest neighbours are listed, so longer bonds may be left out.", "A shallow level's depth isn't the hybrid's own, since the model takes its mass and permittivity from the study in r²SCAN.", "The remaining notes are on the crystal's structure and ground state.", "r²SCAN puts Cu's and Ag's filled d levels too high, so such a compound's gap is typically 0.6 to 1.1 eV too narrow, and can close."], "caution": "Some of these results are doubtful; see the notes after them.", "values": {"host_band_gap_eV": 1.91, "stable_charges": [0, -1], "transition_levels": [{"charges": "0/-1", "above_valence_band_eV": 0.08, "below_conduction_band_eV": 1.83, "kind": "shallow acceptor"}]}, "structure": {"cell": {"a": 7.919, "b": 11.061, "c": 12.521, "beta": 108.43}, "sites": [["Cu", "2a", 0, 0, 0], ["Cu", "2b", 0, 0.2517, 0.5], ["Cu", "4c", 0.1665, 0.5008, 0.3336], ["Cu", "4c", 0.1666, 0.75, 0.8328], ["Ga", "4c", 0.1668, 0.2505, 0.8337], ["Al", "2a", 0, 0.5005, 0], ["Al", "2b", 0, 0.7507, 0.5], ["Al", "4c", 0.1669, 1.0006, 0.3334], ["Se", "4c", 0.0822, 0.6245, 0.1665], ["Se", "4c", 0.0814, 0.8758, 0.6656], ["Se", "4c", 0.0834, 0.3765, 0.6662], ["Se", "4c", 0.0845, 0.1244, 0.1669], ["Se", "4c", 0.25, 0.3762, 0.0013], ["Se", "4c", 0.2495, 0.626, 0.5011]], "relaxed_in": "r²SCAN", "starting_structure": "a guess, made by putting other elements into another crystal's structure, and relaxing or resizing it with learned potentials"}, "ground_state": {"method": "r²SCAN", "program": "our DFT code", "energy_above_hull_meV_per_atom": 1, "magnetic_order": "none"}, "notes_on_the_results": {"notes": ["Charges from +1 to −1 were calculated, in a supercell of 72 atoms whose images lie 11.1 Å apart. There, at one mean-value k-point, away from Γ, VASP relaxed eight defect structures with PBEsol, and then, with r²SCAN, the best at each charge that the defect held. A relaxation stops, often at its first step in the second functional, once it is predicted to gain under 4 meV more in the first or 8 meV in the second, and that gain is counted. One that runs out of steps may have up to 50 meV left. The size correction (after Kumagai and Oba) uses a static permittivity of 9.6 to 10.1 by axis. Of three sites it is on the one that is lowest at a charge of −1, by 0.02 and 0.05 eV in PBEsol. Its other charges were started only there, and on another site its levels may differ.", "VASP then ran HSE06 on two of the defect's structures and on the perfect cell, with the atoms held. Those are the states that were stable in r²SCAN or might become so, and the hybrid hasn't tested any other charge. The valence-band top is the perfect cell's highest level, moved by r²SCAN's step from its k-point to the true top, and the gap of 1.9 eV is HSE06's by our DFT code.", "As the Fermi level rises through the gap, the defect's charge goes from 0 to −1. (0/−1) is shallow: no deeper state of its hole was found, and a hydrogen-like model with a calculated band mass of 0.59 free-electron masses binds it by roughly 0.084 eV. No positive state was found to be stable in the gap.", "Counting from the valence-band top, the study from r²SCAN's energies, in the same gap, has (0/−1) shallow, about 0.084 eV from the valence-band top by a hydrogen-like model.", "At a charge of −1, it has 4 Se at 2.52 Å, where Al had 4 Se at 2.41 Å.", "In HSE06 some of the charge is in a band at a charge of 0, so that state is left out.", "These further numbers aren't settled. A state at a charge of 0 isn't counted, since some of the charge is in a band. If it is counted, then by HSE06's own states, at 0 and −1, (0/−1) lies 0.17 eV above the valence-band top. The energy of so spread a hole depends on the cell. At its one k-point, the perfect crystal's highest filled level lies 0.11 eV below the valence-band top, and the hole gains up to 0.08 eV by exchange with itself."]}, "run_times": {"this_property": ["Our DFT code, r²SCAN single point (24 atoms, 24 k-points): 23 s on 4 vCPUs (AMD EPYC).", "Our DFT code, HSE06 single point with band energies (24 atoms, 45 k-points, bands at 1 k-point): 8.0 min on 32 vCPUs (AMD EPYC).", "Our DFT code, r²SCAN single point with band energies (24 atoms, 45 k-points, bands at 4 k-points): 18 s on 16 vCPUs (AMD EPYC).", "Our DFT code, r²SCAN DFPT Γ-point phonons, permittivity and Born charges with their ground state (24 atoms, 45 k-points, 192-point k-mesh for the density and further k-points of its own for the field's response): 12 min on 16 vCPUs (AMD EPYC).", "pydefect, finite-size charge corrections, 8 runs: 2 to 4 s each on 4 vCPUs, summing to 28 s.", "Its runs, timed or not, include those on the perfect crystal, and the semilocal search for the defect's structures."]}}